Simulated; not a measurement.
{"formula": "Y4CuBi", "space_group": "P2_1/m", "property": "electric field gradients and quadrupole couplings", "method": {"name": "r²SCAN", "program": "dft", "known_error": "In our tests on 74 crystals, none a known magnet or with a U, 83 quadrupole couplings lay typically 10% from the measured ones, but small ones can be far off, and in four salts with nearly degenerate d orbitals Fe's Mössbauer splittings were mostly 1.6 to 3 times too large."}, "notes": ["The gradients are for atoms at rest. Vzz is the tensor's principal value of largest size. A coupling is the size of eQVzz/h, for the isotope's tabulated quadrupole moment Q (Stone, IAEA, INDC(NDS)-0833, 2021, and for Bi arXiv:2503.19488). A site's number counts its element's sites in the structure's order. The gradients are calculated with harder PAW data than usual, which can change the gradients at elements other than Bi by about a tenth.", "Spin–orbit coupling is left out, which can move the gradients at and beside Bi. In our tests it moved some heavy elements' by next to nothing, and Bi's in Bi₂Se₃ by over half.", "The gradients are those of the magnetic state, whose order, uneven filling of the orbitals or slight distortion can give a site a gradient or an asymmetry that the structure's symmetry forbids. Where it makes a site's atoms differ, the largest is given. An NQR line leaves out the hyperfine field of that order, which would split it."], "caution": "Some of these results are doubtful; see the notes after them.", "structure": {"cell": {"a": 6.285, "b": 6.698, "c": 8.6, "beta": 109.6}, "sites": [["Y", "2e", 0.0629, 0.25, 0.4142], ["Y", "2e", 0.1034, 0.25, 0.8787], ["Y", "4f", 0.492, 0.0009, 0.2912], ["Cu", "2e", 0.7428, 0.25, 0.5646], ["Bi", "2e", 0.7129, 0.25, 0.0479]], "relaxed_in": "r²SCAN", "starting_structure": "a calculated one from the Alexandria database"}, "values": {"sites": {"Y1": {"Vzz_1e21_V_per_m2": 2.0, "asymmetry": 0.34}, "Y2": {"Vzz_1e21_V_per_m2": 5.35, "asymmetry": 0.67}, "Y3": {"Vzz_1e21_V_per_m2": 3.82, "asymmetry": 0.69}, "Cu": {"Vzz_1e21_V_per_m2": 4.9, "asymmetry": 0.54, "isotope": "63Cu", "quadrupole_coupling_size_MHz": 26.1, "highest_NQR_line_MHz": 13.6}, "Bi": {"Vzz_1e21_V_per_m2": -22.2, "asymmetry": 0.25, "Vzz_axis": "at 29° to its shortest bond (to Y)", "isotope": "209Bi", "quadrupole_coupling_size_MHz": 226, "highest_NQR_line_MHz": 37.5}}}, "ground_state": {"method": "r²SCAN", "program": "dft", "energy_above_hull_meV_per_atom": 63, "magnetic_order": "ferromagnetic", "kind_of_order_is_decided_in_this_method": false}, "notes_on_the_results": {"notes": ["By Löwdin's projections, Bi's p orbital along the axis of Vzz holds 1.33 electrons, and the two across it 1.31 each on average. These counts move charge from anions to cations, so they compare only between sites with like neighbours, and to about 0.03 electron. In our tests an imbalance of under 0.2 electron followed the gradient poorly.", "At Y1, Y2, Y3 and Cu, a coarser mesh of k-points may change the gradient by up to a quarter, or by 0.04 × 10²¹ V/m² where it is small.", "The remaining notes are on the crystal's structure and ground state.", "The magnetic order is undecided, since the lowest states are too close to rank with confidence. DFT often gives a metal weak moments that the real one lacks, so this one's may not be real."]}, "run_times": {"this_property": ["r²SCAN single point with electric field gradients, 2 runs (12 atoms, spin-polarised, 800 eV cutoff): 4.1 min (270 k-points) and 8.4 min (540 k-points) on 16 vCPUs (AMD EPYC).", "r²SCAN single point (12 atoms, 288 k-points, spin-polarised): 85 s on 16 vCPUs (AMD EPYC).", "Together these used 3.7 vCPU-hours."]}}